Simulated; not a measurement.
{"formula": "BiCu3Cr4O12", "space_group": "Im-3", "property": "optical response and colour of a metal", "method": {"name": "r²SCAN+U (U = 3 eV on Cu and 1 eV on Cr)", "program": "dft", "known_error": "In our tests on 21 metals, its reflectance near 633 nm missed the measured one by 4 percentage points in the median, but by 19 to 28 in copper, TiN and AuAl₂, and in an earlier test by 38 in VN."}, "notes": ["The spectrum is that of independent particles, without local fields or spin–orbit coupling. The free electrons' damping isn't calculated, but taken as 0.1 eV. The transitions between bands are smeared by 0.1 eV, and their lifetimes, which would smooth peaks and dips, are left out.", "A reflectance is a flat surface's at normal incidence, and the colour is that of its mirror reflection in daylight. They and ε are means over polarisations. The film is free-standing and has that mean ε, and the sunlight is AM1.5G. The sphere is far smaller than the wavelength, and a value for a range is a mean over photon energy.", "These are the figures of the magnetic order that is given, and can change much with that order. The plasma energy and colour can be far off if the moments are false.", "The lowest plasmon is taken as the first energy at which ε₁ rises through zero with an ε₂ under 2, or under 5 if that zero is sharp. The strongest peak of energy loss can lie far higher. Over 8 eV ε₁ often grazes zero, so the plasmon can be many eV wide, and another zero could have counted. Its energy hasn't been tested against measurement.", "The remaining notes are on the crystal's structure and ground state.", "r²SCAN+U can choose the wrong magnetic order, or give one to a crystal that really has none."], "caution": "The crystal's structure or ground state is in some doubt; see the notes after the results.", "values": {"unscreened_plasma_energy_of_free_electrons_eV": 1.52, "lowest_plasmon_eV": 9.24, "interband_onset_eV": null, "reflectance_percent": {"450 nm": 27, "550 nm": 23, "633 nm": 20, "650 nm": 20}, "permittivity_at_633_nm": {"ε1": 6.5, "ε2": 1.8}, "interband_ε2": {"0.5 eV": 14, "0.75 eV": 5.7, "1 eV": 4.6, "1.25 eV": 3.9, "1.5 eV": 2.2, "2 eV": 1.7, "3 eV": 4.0, "5 eV": 6.9}, "colour_CIELAB": {"L*": 55, "a*": -2, "b*": -6, "C*": 6}, "sunlight_absorbed_by_an_opaque_piece_percent": 77, "daylight_through_a_10_nm_film_percent": 73, "absorption_of_a_small_sphere_in_water_um2_per_um3": {"400 to 700 nm": 5.8, "700 to 1350 nm": 6.2}, "mean_interband_ε2_from_800_to_2500_nm": 5.3}, "structure": {"cell": {"a": 7.305}, "sites": [["Bi", "2a", 0, 0, 0], ["Cu", "6b", 0, 0.5, 0.5], ["Cr", "8c", 0.25, 0.25, 0.25], ["O", "24g", 0, 0.1804, 0.3015]], "relaxed_in": "r²SCAN+U (U = 3 eV on Cu and 1 eV on Cr)", "starting_structure": "a calculated one from the Alexandria database"}, "ground_state": {"method": "r²SCAN+U", "program": "dft", "energy_above_hull_meV_per_atom": 32, "magnetic_order": "ferrimagnetic"}, "notes_on_the_results": {"notes": ["The mean ε₁ first rises through zero at 0.71 eV, but with an ε₂ of 6.9 that is too damped to count as a plasmon. The lowest zero that is sharp, or has little loss, is the plasmon at 9.24 eV.", "Up to 8 eV, the mean ε₂ of the transitions between bands has local peaks of 7.6 at 4.3 eV and 8.5 at 7.0 eV. It is already over 1 at 0.3 eV, the lowest energy that is looked at, so no onset is given. A clear window, in which it stays under 1 just above the plasmon, is looked for only where the plasmon lies under 5 eV.", "Between 0.5 and 5 eV, a small sphere of it in water absorbs with its most prominent peak at 0.72 eV, where its cross-section for each volume is 8.8 μm² per μm³ and ε is 0.24 + 6.7i. By 5 eV that cross-section has risen further, to 37. The sphere's plasmon needs ε₁ near −3.5 and a small ε₂.", "The remaining notes are on the crystal's structure and ground state.", "The ground state's Fermi level lies about 0.9 eV below a gap of about 1.0 eV, with 3 holes between them for every 20 atoms.", "The crystal comes out as a metal with its U, which suits insulators: a U favours moments, and an order of charges or orbitals that would open a gap can be missed."]}, "run_times": {"this_property": ["r²SCAN+U single point with independent-particle optics (20 atoms, 8×8×8 k-mesh, 192 bands, k·p interpolation between the k-points, spin-polarised): 47 s on 16 vCPUs (AMD EPYC)."]}}